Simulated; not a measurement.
{"material": "amorphous Sb₃₃Ge₂₇Te₄₀", "family": "selector and phase-change alloys", "design": {"base": "Ge", "second": "Te", "second_percent": 40, "third": "Sb", "third_percent": 33, "fourth": null, "fourth_percent": 0}, "nominal_atomic_percent": {"Ge": 27.0, "Sb": 33.0, "Te": 40.0}, "method": "One cell of this glass, which learned potentials quenched from the melt and DFT then relaxed. One cell's values scatter about the glass's. The melts were cooled under a load, which was chosen to bring six trial glasses near their measured densities. So fast a quench leaves more disorder than a real glass has, and the composition may really crystallise or unmix. The cells were relaxed in r²SCAN+rVV10 at one k-point, without spin, first by VASP and then more tightly by our DFT code, which moved this cell's atoms by up to 1.52 Å. The density, the neighbours, the spectrum and HSE06's levels are our DFT code's, of the cells as it left them. The moduli, the formation energy and any dielectric constant are VASP's, of the cells as VASP had left them. A cell counts as relaxed if no force is over 0.15 eV/Å. A learned potential proposes how the ions follow a strain or a field, and directions in which it slides are pinned. That can leave one cell's modulus a fifth too high. The moduli are Voigt's averages, an upper bound. Neighbours are counted within 0.4 Å of the sum of their covalent radii but not across four-membered rings, and their means are over the atoms. The mean bond length averages each kind of bond's median. The formation energy is from the elements' crystals and molecules, whose runs had their own cutoff and k-meshes, with no correction. The electrons' responses are plain r²SCAN's. The spectrum is our DFT code's, of independent electrons on a 2×2×2 mesh, with the empty bands raised by HSE06's shift. Tauc's line is fitted where α is 100,000 to 400,000 per cm. The index is at 1550 nm, from that spectrum alone. The index leaves out the defects' absorption, below the Tauc gap or under 0.25 eV in r²SCAN. A nearly gapless cell's index can be a fifth from the others'. In plain r²SCAN this cell's gap is 0.64 eV at Γ, but 0.42 eV on the spectrum's mesh, so a gap at Γ overstates its band gap.", "check_against_measurements": {"summary": "Against measurements on chalcogenide films and glasses, this method's mean error, and its root-mean-square error in a change, were: density 3% low and 4% (32 cases, and 1 with no value); Young's modulus 14% low and 20% (32 cases); index 7% high and 11% (18 cases); dielectric constant κ 4% high and 24% (8 cases, and 2 with no value); Tauc gap 22% low and 29% (27 cases). Over amorphous materials of all sorts, they were 1% high and 2% for 50 bond lengths, and 1% high and 13% for 53 coordination numbers. Between like materials the Tauc gap did no better than predicting no change. There were too few cases to judge dielectric constant κ. No formation energy or thermal conductivity was compared. The check didn't have our DFT code's relaxation, spectra and levels, so the errors with those are untested.", "properties": {"density": {"bar": "met", "least_change_taken_as_resolved": "10%"}, "Young's modulus": {"bar": "missed, with an error in a change of 20%, against a bar of 13% and 44% for predicting no change", "least_change_taken_as_resolved": "22%"}, "refractive index": {"bar": "missed, with an error in a change of 11%, against a bar of 3.5% and 22% for predicting no change", "least_change_taken_as_resolved": "13%"}, "mean bond length": {"bar": "missed, with an error in a change of 2.7% among films, against a bar of 2% and 22% for predicting no change", "least_change_taken_as_resolved": "4%"}, "mean coordination number": {"bar": "missed, with an error in a change of 13% (15% among films), against a bar of 10% and 69% for predicting no change", "least_change_taken_as_resolved": "17%"}}, "failed": {"Tauc gap, between like materials": "an error in a change of 29%, against a bar of 9% and 24% for predicting no change"}}, "atoms_in_the_cell": {"Ge": 28, "Sb": 34, "Te": 41}, "density_g_per_cm3": 5.653, "youngs_modulus_gpa": null, "mean_coordination": 3.01, "mean_bond_length_angstrom": 2.746, "formation_energy_ev_per_atom": 0.078, "refractive_index": null, "tauc_gap_ev": 0.603, "bulk_modulus_gpa": null, "shear_modulus_gpa": null, "hse06_gap_between_levels_at_gamma_ev": 0.863, "failures": ["It gave no response to a field. As VASP had left it, its gap in r²SCAN is under 0.25 eV, which is too narrow for a finite field."], "structure_from_the_learned_potential": {"cubic_cell_side_angstrom": 14.769, "positions_angstrom": {"Ge": [[10.203, 12.256, 9.397], [10.101, 1.041, 11.132], [3.1, 9.233, 8.115], [6.608, 13.58, 11.227], [8.244, 7.788, 0.233], [0.014, 9.832, 1.246], [10.088, 14.294, 3.762], [7.973, 13.76, 2.64], [12.134, 13.366, 2.593], [9.726, 7.218, 13.12], [7.107, 0.121, 9.12], [7.416, 9.353, 11.765], [5.519, 0.957, 7.409], [3.228, 2.649, 1.608], [6.129, 11.163, 10.731], [13.072, 0.699, 14.361], [9.166, 14.008, 7.977], [10.176, 5.205, 3.044], [9.007, 4.834, 5.211], [12.456, 4.924, 5.586], [10.034, 13.098, 5.862], [10.565, 9.826, 9.904], [14.686, 10.433, 11.841], [5.931, 5.974, 3.42], [13.968, 6.819, 14.156], [0.9, 12.676, 12.634], [1.29, 8.342, 11.743], [1.374, 6.879, 5.309]], "Sb": [[5.345, 14.761, 2.999], [0.16, 10.633, 5.389], [9.446, 8.15, 8.134], [11.61, 3.103, 2.191], [6.257, 0.739, 13.604], [1.553, 13.12, 4.792], [3.416, 12.669, 7.029], [9.102, 3.884, 7.731], [0.189, 4.694, 4.397], [11.279, 7.612, 2.98], [8.66, 5.548, 11.368], [3.986, 14.11, 14.594], [9.344, 10.063, 1.125], [4.363, 9.216, 4.991], [1.804, 8.942, 3.691], [7.562, 11.1, 3.171], [12.568, 12.552, 6.417], [11.538, 2.52, 12.878], [2.991, 5.37, 13.872], [7.186, 7.547, 9.84], [9.949, 9.796, 12.481], [14.149, 0.098, 5.777], [3.314, 13.627, 11.814], [1.587, 1.546, 14.523], [5.959, 8.358, 13.794], [13.699, 4.931, 8.046], [12.732, 13.08, 9.239], [8.599, 14.15, 0.097], [10.669, 5.782, 9.239], [2.435, 5.328, 8.891], [5.155, 3.257, 6.081], [6.496, 5.234, 7.739], [4.015, 11.308, 0.476], [0.925, 4.209, 11.444]], "Te": [[7.334, 2.926, 4.356], [2.148, 8.099, 14.221], [3.899, 6.456, 5.939], [14.16, 0.182, 2.922], [8.005, 5.515, 1.501], [1.006, 3.357, 6.853], [9.17, 10.703, 5.526], [13.196, 10.064, 9.598], [6.112, 13.829, 5.697], [13.589, 2.779, 10.17], [10.905, 1.828, 4.628], [3.128, 0.39, 8.274], [12.033, 7.576, 5.694], [7.151, 11.457, 14.578], [0.446, 7.619, 7.619], [3.179, 2.171, 12.288], [3.468, 7.717, 10.378], [12.958, 10.865, 3.173], [3.899, 10.833, 12.05], [2.858, 1.516, 3.918], [5.768, 10.346, 8.287], [1.593, 11.355, 8.852], [13.928, 6.98, 2.282], [4.218, 11.969, 3.275], [11.451, 5.844, 14.431], [13.131, 9.544, 13.831], [9.353, 13.247, 11.683], [11.166, 0.876, 8.683], [7.706, 7.103, 5.267], [14.088, 6.683, 11.228], [4.764, 3.771, 9.584], [14.576, 3.811, 14.31], [5.327, 8.424, 2.428], [11.724, 13.105, 0.054], [7.851, 2.225, 10.519], [14.057, 14.638, 12.034], [1.109, 12.31, 0.471], [5.826, 2.475, 1.151], [9.573, 2.245, 0.32], [3.031, 5.23, 1.941], [5.725, 5.631, 13.086]]}}, "structure_relaxed_by_dft": {"cubic_cell_side_angstrom": 14.963, "positions_angstrom": {"Ge": [[10.343, 12.405, 9.568], [10.35, 1.107, 11.207], [2.828, 9.267, 7.979], [6.923, 13.894, 11.539], [8.327, 8.103, 0.352], [14.81, 10.093, 1.222], [10.287, 14.537, 3.823], [8.078, 14.298, 2.708], [12.355, 13.592, 2.671], [9.841, 7.454, 13.445], [7.281, 0.142, 9.339], [7.567, 9.564, 11.993], [5.751, 0.969, 7.546], [3.253, 2.859, 1.532], [6.401, 11.513, 11.046], [13.323, 0.726, 14.491], [9.265, 14.13, 8.12], [10.244, 5.287, 3.128], [9.22, 4.848, 5.371], [12.766, 4.624, 5.722], [10.08, 13.301, 5.918], [10.688, 9.971, 10.159], [14.867, 10.516, 11.899], [5.95, 6.107, 3.648], [14.08, 7.007, 14.164], [0.796, 12.772, 12.678], [1.248, 8.4, 11.747], [1.584, 6.847, 5.405]], "Sb": [[5.271, 0.074, 2.705], [14.54, 9.909, 5.322], [9.498, 8.331, 8.4], [11.695, 3.216, 2.15], [6.266, 0.812, 13.694], [1.266, 12.216, 6.074], [4.411, 12.544, 7.191], [9.334, 3.954, 7.913], [0.272, 4.713, 4.457], [11.616, 7.554, 3.179], [8.907, 5.761, 11.622], [3.97, 14.361, 14.705], [9.266, 10.573, 1.09], [4.153, 9.947, 4.728], [1.708, 8.839, 3.612], [7.51, 11.636, 3.121], [12.479, 12.354, 6.477], [11.794, 2.559, 13.01], [3.052, 5.667, 13.971], [7.298, 7.661, 10.166], [10.089, 10.018, 12.742], [14.372, 14.473, 6.046], [3.208, 13.712, 11.93], [1.594, 1.577, 14.765], [6.045, 8.656, 14.044], [14.161, 4.638, 8.118], [12.874, 13.175, 9.217], [8.591, 14.489, 0.1], [10.822, 5.962, 9.4], [2.585, 5.084, 8.699], [5.438, 3.282, 6.179], [6.688, 5.186, 7.93], [3.868, 11.51, 0.468], [0.927, 4.18, 11.607]], "Te": [[7.617, 2.913, 4.48], [2.14, 8.319, 14.238], [3.969, 6.541, 6.448], [14.618, 14.807, 3.244], [8.016, 5.793, 1.685], [1.251, 3.088, 6.926], [9.107, 10.977, 5.373], [13.312, 10.201, 9.724], [6.267, 14.161, 5.615], [13.854, 2.724, 10.215], [11.232, 1.871, 4.633], [3.472, 14.937, 8.352], [12.067, 7.225, 5.95], [7.124, 11.876, 14.663], [0.452, 8.049, 7.496], [2.95, 2.102, 12.351], [3.34, 7.846, 10.297], [12.852, 11.018, 2.936], [4.014, 11.0, 11.955], [3.07, 1.625, 3.833], [6.643, 11.165, 8.491], [1.596, 11.664, 8.837], [14.206, 6.705, 2.459], [3.508, 12.284, 3.171], [11.597, 6.115, 14.763], [13.294, 9.758, 13.895], [9.628, 13.549, 11.875], [11.309, 0.796, 8.724], [7.675, 6.985, 5.602], [14.179, 6.78, 11.37], [4.727, 3.701, 9.78], [14.878, 3.949, 14.277], [5.454, 8.599, 2.636], [11.835, 13.529, 0.153], [8.061, 2.277, 10.684], [14.038, 14.63, 12.135], [0.987, 12.44, 0.346], [5.843, 2.519, 1.182], [9.764, 2.41, 0.214], [3.052, 5.443, 1.84], [5.771, 5.957, 13.24]]}}, "structure_as_vasp_had_left_it": {"cubic_cell_side_angstrom": 14.916, "positions_angstrom": {"Ge": [[10.307, 12.341, 9.496], [10.171, 1.062, 11.212], [2.961, 9.407, 8.218], [6.743, 13.719, 11.365], [8.318, 7.889, 0.292], [0.003, 9.879, 1.274], [10.214, 14.439, 3.815], [8.051, 13.998, 2.691], [12.28, 13.485, 2.64], [9.835, 7.281, 13.322], [7.152, 0.105, 9.216], [7.567, 9.427, 11.885], [5.576, 0.984, 7.469], [3.232, 2.663, 1.616], [6.305, 11.281, 10.838], [13.186, 0.652, 14.482], [9.229, 14.109, 8.062], [10.25, 5.278, 3.072], [9.19, 4.85, 5.301], [12.707, 4.947, 5.616], [10.137, 13.256, 5.926], [10.686, 9.896, 10.077], [14.823, 10.476, 11.984], [5.985, 6.024, 3.624], [14.026, 6.902, 14.278], [0.852, 12.69, 12.795], [1.263, 8.371, 11.853], [1.521, 7.043, 5.406]], "Sb": [[5.374, 14.871, 3.127], [0.123, 10.718, 5.319], [9.516, 8.24, 8.29], [11.703, 3.192, 2.123], [6.22, 0.788, 13.793], [1.506, 13.283, 5.055], [3.438, 12.765, 7.25], [9.248, 3.888, 7.819], [0.325, 4.826, 4.45], [11.394, 7.684, 2.992], [8.893, 5.59, 11.52], [3.944, 14.179, 14.628], [9.371, 10.253, 1.129], [4.399, 9.773, 4.759], [1.858, 9.061, 3.658], [7.639, 11.336, 3.199], [12.627, 12.56, 6.486], [11.713, 2.496, 12.933], [3.029, 5.502, 13.96], [7.297, 7.528, 10.035], [10.092, 9.869, 12.665], [14.175, 0.019, 5.945], [3.224, 13.572, 11.848], [1.623, 1.482, 14.675], [6.055, 8.451, 13.924], [13.898, 5.012, 8.15], [12.846, 13.18, 9.296], [8.57, 14.333, 0.112], [10.805, 5.848, 9.309], [2.519, 5.435, 8.782], [5.333, 3.315, 6.068], [6.615, 5.205, 7.825], [4.298, 11.344, 0.299], [0.946, 4.188, 11.533]], "Te": [[7.568, 2.877, 4.432], [2.128, 8.19, 14.372], [3.953, 6.738, 6.392], [14.394, 0.029, 3.078], [7.999, 5.598, 1.622], [1.021, 3.417, 6.859], [9.212, 10.881, 5.515], [13.326, 10.172, 9.74], [6.133, 13.947, 5.773], [13.777, 2.794, 10.172], [11.106, 1.854, 4.584], [3.128, 0.452, 8.261], [12.132, 7.576, 5.728], [7.291, 11.691, 14.554], [0.387, 7.857, 7.601], [3.131, 2.169, 12.383], [3.421, 7.831, 10.448], [13.079, 10.956, 3.178], [4.026, 10.872, 12.142], [2.969, 1.606, 4.0], [5.775, 10.495, 8.431], [1.627, 11.628, 9.164], [14.076, 7.073, 2.327], [3.986, 12.176, 3.107], [11.56, 5.88, 14.637], [13.235, 9.623, 13.99], [9.466, 13.42, 11.783], [11.238, 0.817, 8.772], [7.717, 7.045, 5.484], [14.203, 6.713, 11.383], [4.676, 3.816, 9.643], [14.804, 3.808, 14.224], [5.387, 8.413, 2.505], [11.788, 13.256, 0.128], [7.902, 2.233, 10.593], [14.172, 14.645, 12.167], [1.192, 12.296, 0.456], [5.829, 2.456, 1.208], [9.742, 2.309, 0.255], [2.999, 5.258, 1.868], [5.745, 5.767, 13.117]]}}, "notes_on_the_results": {"why_null": "Values of refractive_index that aren't known to be sound are left out. Values of youngs_modulus_gpa, bulk_modulus_gpa and shear_modulus_gpa that aren't known to be sound are left out."}, "run_times": ["melt and quench on a learned NEP in LAMMPS, and an anneal on PET-MAD-S 1.6, 6 runs (97 to 103 atoms): 965 to 1,446 s each on 4 vCPUs (AMD EPYC).", "r²SCAN+rVV10 relaxation in our DFT code, 6 runs (97 to 103 atoms): 74 to 230 s each on 8 vCPUs (AMD EPYC, Intel Xeon).", "r²SCAN optical spectrum and HSE06 levels in our DFT code, 6 runs (97 to 103 atoms): 115 to 292 s each on 16 vCPUs (AMD EPYC, Intel Xeon)."]}